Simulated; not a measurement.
{"formula": "LiHI", "space_group": "Immm", "property": "relaxed structure and formation energy", "method": {"name": "r²SCAN+rVV10", "program": "dft", "known_error": "On layered crystals in our tests, it missed measured formation enthalpies by 0.08 eV per atom and volumes by 1.9% on average. Its competing phases and elements may have used any of our builds. Put on one zero, their energies agreed within 0.13 meV per atom in nine of ten, but about one magnetic run in fifty ended in another state."}, "notes": ["The values with spin–orbit coupling rest on a further run, with no atom moved. All the others leave it out.", "The hull is built from a list of measured and predicted phases of these elements, in the same method. Most of those were relaxed by a learned potential and then loosely by DFT, which in a few left the potential's cell as it was.", "The formation energy leaves out zero-point energy, which matters with so much hydrogen.", "The formation energy is relative to bcc Li, H₂ molecules and solid I₂.", "The gap in r²SCAN+rVV10 is typically 20 to 30% too narrow, by our tests.", "With spin–orbit coupling a gap in r²SCAN+rVV10 is usually too narrow, so it needn't be nearer the real one than the gap without."], "structure": {"cell": {"a": 4.62, "b": 4.69, "c": 14.399}, "sites": [["Li", "4i", 0, 0, 0.2521], ["H", "4g", 0, 0.4205, 0], ["I", "4j", 0.5, 0, 0.1473]], "relaxed_in": "r²SCAN+rVV10", "before_relaxation": {"source": "a calculated one from the Alexandria database", "space_group": "Cm", "cell": {"a": 16.437, "b": 4.787, "c": 4.613, "beta": 90.79}, "sites": [["Li", "2a", 0, 0, 0], ["Li", "2a", 0.4916, 0, 0.4969], ["H", "4b", 0.2418, 0.0785, 0.2924], ["I", "2a", 0.5856, 0, 0.0003], ["I", "2a", 0.9061, 0, 0.496]]}}, "values": {"formation_energy_eV_per_atom": -0.877, "energy_above_hull_meV_per_atom": 35, "cohesive_energy_eV_per_atom": 2.68, "band_gap_eV": 5.11, "gap_is_direct": false, "least_direct_gap_eV": 5.28, "density_g_per_cm3": 2.87, "volume_Å3_per_atom": 26.0, "magnetic_order": "none", "formation_energy_with_spin_orbit_eV_per_atom": -0.867, "band_gap_with_spin_orbit_eV": 4.95, "least_direct_gap_with_spin_orbit_eV": 5.04, "dimensions_of_bonding": 2, "is_polar": false, "nearest_neighbours_Å": {"H–H": 0.75, "Li–I": 2.76}, "neighbours": {"Li": "4 I at 2.76 Å [LiI₄ tetrahedron, angles 107 to 117°]", "H": "1 H at 0.75 Å", "I": "4 Li at 2.76 Å"}, "shortest_distances_of_other_pairs_Å": {"Li–Li": 3.29}, "lowest_mixture_of_other_formulas": [{"formula": "LiI", "space_group": "Fm-3m", "share_of_atoms": 0.667, "formation_energy_eV_per_atom": -1.365, "structure_is_from": "the Materials Project"}, {"formula": "H2", "space_group": "I4/mmm", "share_of_atoms": 0.333, "formation_energy_eV_per_atom": -0.004, "structure_is_from": "the Materials Project"}], "energy_above_that_mixture_meV_per_atom": 35}, "notes_on_the_results": {"notes": ["DFT reaches this structure both by itself and after a learned potential has taken the relaxation's first steps. No distortion of lower symmetry was looked for, except any that an order of spins or orbitals brings, so the crystal may be unstable against one.", "The crystal's relaxation began in space group Cm with 6 atoms in the primitive cell, and ended within 0.03 Å of the higher symmetry of space group Immm.", "Through its 4 I, Li shares edges with 4 Li, and corners with 4 Li (Li–I–Li 114 to 117°).", "The strongest bonds, judged by their lengths, form layers and separate H₂ groups, and the shortest contact between those is H–I at 3.70 Å.", "Another structure of this formula, one from Alexandria in space group C2/m, lies 6 meV per atom below the crystal. That structure has a formation energy of −0.883 eV per atom and 26.0 Å³ per atom, and is listed with 6 atoms in its primitive cell. On its own mesh of k-points, that structure's gap is 5.2 eV in r²SCAN+rVV10.", "No moments survive from a start with parallel spins.", "The band gap is indirect, from a point near k = (0.18, 0.18, 0) to a point near k = (0, 0, 0.45). The least direct gap lies at Γ. Here k is in the reciprocal axes of the conventional cell."]}, "run_times": {"relaxation_and_ground_state": ["The learned potential PET-MAD, first guess at the structure, which DFT may not use (6 atoms): 15 s on 4 vCPUs (AMD EPYC).", "r²SCAN+rVV10 single point, 3 runs (6 atoms): from 4 s (36 k-points) to 9 s (60 k-points, spin-polarised) on 4 vCPUs (AMD EPYC), summing to 22 s.", "r²SCAN+rVV10 relaxation, 4 runs (6 atoms): from 5 s (64 k-points, 2 steps) to 13 s (60 k-points, 7 steps) on 4 vCPUs (AMD EPYC), summing to 37 s.", "r²SCAN+rVV10 relaxation (6 atoms, 243 k-points, 2 steps): 9 s on 16 vCPUs (Intel Xeon).", "r²SCAN+rVV10 single point with band energies (6 atoms, 64 k-points, bands at 150 k-points): 4 s on 16 vCPUs (AMD EPYC).", "r²SCAN+rVV10 single point with band energies, 3 runs (6 atoms, 64 k-points): from 5 s (bands at 37 k-points) to 6 s (bands at 39 k-points) on 4 vCPUs (AMD EPYC), summing to 16 s.", "r²SCAN+rVV10+SOC single point with band energies, 2 runs (6 atoms, 36 k-points): 5 s (bands at 13 k-points) and 10 s (with a search for the band edges over many further k-points) on 16 vCPUs (Intel Xeon).", "Together these used 13 vCPU-minutes."]}}